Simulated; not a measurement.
{"formula": "CaSc2Te4", "space_group": "Cmcm", "property": "refractive index and optical absorption", "method": {"name": "r²SCAN+rVV10 by independent particles, moved to HSE06's gap, without excitons, local fields, phonons or spin–orbit coupling", "program": "dft", "known_error": "In our tests on 54 crystals with direct gaps over 1.2 eV, it missed the refractive index measured below the gap by 3% on average, while Abbe numbers were about a quarter too high, and absorption near the edge was often only half the measured."}, "notes": ["If p, d or f levels of Te form a band edge, spin–orbit coupling mixes them, which can brighten a weak or forbidden transition, though not one that parity forbids, and can shrink the spread between polarisations.", "The remaining notes are on the crystal's structure and ground state.", "With spin–orbit coupling a gap in r²SCAN+rVV10 is usually too narrow, so it needn't be nearer the real one than the gap without."], "caution": "Some of these results are doubtful; see the notes after them.", "values": {"refractive_index_at_long_wavelengths": 3.11, "electronic_permittivity": 9.69, "refractive_index_at_589_nm": 3.91, "refractive_index_at_589_nm_by_polarisation": {"along a": 4.07, "along b": 3.76, "along c": 3.9}, "birefringence_at_long_wavelengths": 0.077, "birefringence_at_589_nm": 0.314, "abbe_number": null, "onset_of_direct_absorption_at_1_per_μm_eV": 1.38, "onset_above_band_gap_eV": 0.76, "onset_of_direct_absorption_at_10_per_μm_eV": 2.16, "direct_absorption_at_589_nm_per_μm": 7.9, "efficiency_of_an_ideal_solar_cell_0.5_μm_thick_by_direct_absorption_percent": 10.5}, "structure": {"cell": {"a": 4.175, "b": 13.711, "c": 14.478}, "sites": [["Ca", "4c", 0, 0.1149, 0.25], ["Sc", "8f", 0, 0.3661, 0.0684], ["Te", "4a", 0, 0, 0], ["Te", "4c", 0, 0.4472, 0.25], ["Te", "8f", 0, 0.2727, 0.6149]], "relaxed_in": "r²SCAN+rVV10", "starting_structure": "a calculated one from the Alexandria database"}, "ground_state": {"method": "r²SCAN+rVV10", "program": "dft", "energy_above_hull_meV_per_atom": 41, "magnetic_order": "none"}, "notes_on_the_results": {"notes": ["Every transition is moved up by 0.47 eV, which makes the least direct gap 1.17 eV, as in HSE06. The band gap in HSE06 is 0.62 eV, and without phonons nothing is absorbed between the two.", "The transition across r²SCAN+rVV10's least direct gap, at Γ, is weak: its Kane energy 2|p|²/m is 0.03 eV, as a mean over polarisations (0.00 along a, 0.00 along b and 0.08 along c). The first transition at that point whose mean Kane energy is 1 eV or more lies 0.21 eV higher.", "Some polarisation reaches 1 per μm at 1.37 eV, and at 1.89 eV all of them do, a spread of 0.52 eV. By axis, it is first reached at 1.37 eV along a, 1.37 eV along b and 1.89 eV along c.", "Up to 8 eV, the mean ε₂, smoothed by 0.1 eV, has peaks of 13 at 2.9 eV and 9.1 at 5.6 eV.", "Light of 589 nm lies above the direct gap, so the index there is the real part of a complex one, which we haven't tested and which can change fast with the wavelength. The mean index rises by 0.4925 from 656 to 486 nm, for an Abbe number of 5.9, which doesn't count, since the crystal absorbs at or near those wavelengths.", "Sunlight (AM1.5G) offers 61.5 mA/cm² above the band gap of 0.62 eV, of which a film 500 nm thick on a mirror, with no reflection at its front, absorbs 34.0 by direct transitions. With only the radiative loss of a perfect absorber with that gap, a film's efficiency would be 10.5%. With so indirect a gap a real film also absorbs with a phonon's help, as silicon does, and could be far more efficient.", "Spin–orbit coupling, which is left out, narrows the least direct gap by 0.23 eV, and may move the onsets by as much. The absorption at 589 nm could then be much stronger. A solar cell's efficiency could be far from this one.", "The onsets share the error of HSE06's gap. In our tests on 27 semiconductors to which it gave under 1 eV, HSE06 missed the measured gap by 0.2 eV on average.", "The remaining notes are on the crystal's structure and ground state.", "Another structure of this formula, one built by analogy in space group Pnma, lies 16 meV per atom below the crystal.", "In r²SCAN+rVV10, a gap as narrow as this crystal's is often half the real one, or less."]}, "run_times": {"this_property": ["HSE06 single point with band energies (14 atoms, 40 k-points, bands at 2 k-points): 31 s on 32 vCPUs (Intel Xeon).", "r²SCAN+rVV10 single point with independent-particle optics (14 atoms, 80 k-points, 40-point k-mesh for the optics, 199 bands, k·p interpolation between the k-points): 2.8 min on 4 vCPUs (Intel Xeon).", "r²SCAN+rVV10 single point with independent-particle optics (14 atoms, 80 k-points, 1 k-point for the optics, 53 empty bands): 67 s on 4 vCPUs (Intel Xeon).", "Together these used 32 vCPU-minutes."]}}